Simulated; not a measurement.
{"formula": "CuHg2AlTe4", "space_group": "Pmn2_1", "property": "point defect", "of": {"defect": "interstitial H"}, "method": {"name": "HSE06 supercell at one k-point, with the atoms held where r²SCAN+rVV10 left them after a search in PBEsol, and corrected for its size", "program": "VASP 6.6.1, with our DFT code for the band gap and the permittivities, our DFT code for the step to the valence-band top, and pydefect 0.10.1 for the correction", "known_error": "Hydrogen's levels were 0.09 eV from measured ones on average in eight semiconductors. Any check of this hybrid's levels against measurement, here or in the notes, used r²SCAN's step from the supercell's highest filled level to the valence-band top. None was repeated with the hybrid's own step, which is used here. That step is calculated in our DFT code, and is taken to be the same in VASP. At its one k-point the perfect supercell has relaxed to a structure that differs by 0.06 Å (root mean square) from the crystal's own cell. The band edges are that cell's, and the supercell's may differ, so the levels' places in the gap are less sure."}, "notes": ["Charges from +1 to −1 were calculated, in a supercell of 48 atoms whose images lie 10.6 Å apart. There, at one mean-value k-point, away from Γ, VASP relaxed twelve defect structures with PBEsol, and then, with r²SCAN+rVV10, the best at each charge that the defect held. A relaxation stops, often at its first step in the second functional, once it is predicted to gain under 4 meV more in the first or 8 meV in the second, and that gain is counted. One that runs out of steps may have up to 50 meV left. The size correction (after Kumagai and Oba) uses a static permittivity of 13.6 to 15.5 by axis, from our DFT code's perturbation theory with r²SCAN. That functional gives this crystal a direct gap of only 0.54 eV, so the permittivity is a rough one, from a coarse k-mesh that avoids the points of high symmetry.", "Only its likeliest places were calculated, so a lower one may have been missed. Only the nearest neighbours are listed, so longer bonds may be left out.", "The remaining notes are on the crystal's structure and ground state.", "The ground state's two gaps alone don't show whether spin–orbit coupling has inverted the bands.", "r²SCAN+rVV10 puts Cu's and Ag's filled d levels too high, so such a compound's gap is typically 0.6 to 1.1 eV too narrow, and can close.", "With spin–orbit coupling a gap in r²SCAN+rVV10 is usually too narrow, unless the bands are inverted, so it needn't be nearer the real one than the gap without."], "values": {"host_band_gap_eV": 1.01, "stable_charges": [1, -1], "transition_levels": [{"charges": "+1/-1", "above_valence_band_eV": 0.6, "below_conduction_band_eV": 0.41}]}, "structure": {"cell": {"a": 8.758, "b": 7.67, "c": 7.291}, "sites": [["Cu", "2a", 0, 0.1577, 0], ["Hg", "4b", 0.2475, 0.3282, 0.4918], ["Al", "2a", 0, 0.8324, 0.4999], ["Te", "2a", 0, 0.1446, 0.6475], ["Te", "2a", 0, 0.8524, 0.1398], ["Te", "4b", 0.244, 0.3191, 0.1053]], "relaxed_in": "r²SCAN+rVV10", "starting_structure": "a calculated one from the Alexandria database"}, "ground_state": {"method": "r²SCAN+rVV10", "program": "our DFT code", "energy_above_hull_meV_per_atom": 7, "magnetic_order": "none"}, "notes_on_the_results": {"notes": ["VASP then ran HSE06 on two of the defect's structures and on the perfect cell, with the atoms held. Those are the states that were stable in r²SCAN or might become so, and the hybrid hasn't tested any other charge. The valence-band top is the perfect cell's highest level, moved by HSE06's own step from its k-point to the true top, and the gap of 1.0 eV is HSE06's by our DFT code. These values leave out spin–orbit coupling, which narrows the ground state's gap by 0.19 eV. The step from the perfect cell's highest filled level to the valence-band top is 0.23 eV, by two HSE06 runs in our DFT code on r²SCAN+rVV10's structures: the perfect supercell at its one k-point, and the crystal's own cell on a k-mesh. Having only one k-point shifts that level, usually downwards through the exact exchange, and counting the step from it cancels that error.", "As the Fermi level rises through the gap, the defect's charge goes from +1 to −1. (+1/−1) lies 0.60 eV above the valence-band top and 0.41 eV below the conduction-band bottom. It takes more than one electron at once (negative U), and there the charge 0 lies 0.40 eV higher by a hydrogen-like estimate.", "Counting from the valence-band top, the study from r²SCAN+rVV10's energies, in the same gap, has (+1/−1) at 0.50 eV.", "At a charge of +1, it has 1 Cu at 1.74 Å and 1 Te at 1.75 Å. At a charge of −1, it has 1 Cu at 1.60 Å and 1 Al at 1.69 Å, and one Cu atom has moved 1.2 Å towards it."]}, "run_times": {"this_property": ["Our DFT code, r²SCAN single point, 2 runs (16 atoms): 10 s (24 k-points) and 51 s (96 k-points) on 4 vCPUs.", "Our DFT code, r²SCAN single point with band energies, 2 runs (16 atoms): 12 s (54 k-points, bands at 4 k-points) and 19 s (48 k-points, bands at 74 k-points) on 16 vCPUs (Intel Xeon).", "Our DFT code, r²SCAN single point with band energies (16 atoms, 48 k-points, bands at 4 k-points): 52 s on 4 vCPUs (Intel Xeon Platinum 8488C).", "Our DFT code, HSE06 single point with band energies (16 atoms, 36 k-points, bands at 1 k-point): 3.7 min on 32 vCPUs (Intel Xeon).", "Our DFT code, HSE06 single point (16 atoms, 36 k-points): 1.9 min on 32 vCPUs (Intel Xeon).", "Our DFT code, r²SCAN DFPT permittivity and Born charges with their ground state (16 atoms, 3×3×3 k-mesh): 8.8 min on 16 vCPUs (AMD EPYC).", "Our DFT code, r²SCAN DFPT Γ-point phonons with their ground state (16 atoms, 3×3×3 k-mesh): 1.7 h on 16 vCPUs (AMD EPYC).", "pydefect, finite-size charge corrections, 14 runs: 2 to 3 s each on 4 vCPUs, summing to 33 s.", "Our DFT code, HSE06 single point of the perfect supercell for the step to the valence-band top (48 atoms, 1 k-point): 24 s on 16 vCPUs (Intel Xeon).", "Our DFT code, HSE06 single point with band edges for the step to the valence-band top (16 atoms, 48 k-points): 45 s on 16 vCPUs (Intel Xeon).", "Its runs, timed or not, include those on the perfect crystal, and the semilocal search for the defect's structures."]}}